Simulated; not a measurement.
{"formula": "MnV2O4", "space_group": "Fd-3m", "property": "relaxed structure and ground state", "method": {"name": "BLYP", "program": "dft", "in_general": "The crystal is relaxed with density functional theory in a plane-wave PAW code, using BLYP, a GGA functional, with spin. DFT starts from a learned potential's guess (PET-MAD or PET-OMat) where that lies near the starting structure, and from the starting structure too where the guess goes far. A few collinear magnetic orders are tried wherever a moment survives, and the relaxation keeps the starting symmetry unless such an order lowers it. All this is at 0 K, for perfectly ordered crystals, without zero-point energy, spin–orbit coupling, a Hubbard U or long-range dispersion forces.", "caveats": ["The ground state's runs didn't search the filling of the open d or f shell, so a state of lower energy, perhaps with a gap, may have been missed."]}, "values": {"volume_Å3_per_atom": 11.25, "density_g_per_cm3": 4.66, "formation_energy_eV_per_atom": -2.185, "band_gap_eV": 0.0, "magnetic_order": "ferrimagnetic", "net_spin_moment_μB_per_formula_unit": 1.0, "largest_atomic_spin_moment_μB": 3.75}, "structure": {"origin_choice": 2, "cell": {"a": 8.572}, "sites": [["Mn", "8a", 0.125, 0.125, 0.125], ["V", "16d", 0.5, 0.5, 0.5], ["O", "32e", 0.2616, 0.2616, 0.2616]], "relaxed_in": "BLYP", "starting_structure": "a measured one from the Crystallography Open Database", "before_relaxation": {"space_group": "Fd-3m", "origin_choice": 2, "cell": {"a": 8.52}, "sites": [["Mn", "8a", 0.125, 0.125, 0.125], ["V", "16d", 0.5, 0.5, 0.5], ["O", "32e", 0.2633, 0.2633, 0.2633]]}}, "measured": ["Measured at an unlisted temperature: a = 8.520 Å (Comptes Rendus Hebdomadaires des Seances de l'Academie des Sciences 255, 2244, 1962; COD 9014940). The relaxed volume is 1.8% larger. In the measured cell, the relaxed fractional coordinates put every atom within 0.03 Å of its measured place."], "notes_on_the_results": {"notes": ["Relaxed MnV₂O₄: space group Fd-3m, 14 atoms in the primitive cell, 11.25 Å³ per atom, 4.66 g/cm³", "Neighbours: Mn has 4 O at 2.03 Å [MnO₄ tetrahedron]. V has 6 O at 2.05 Å [VO₆ octahedron, angles 84 to 96°]. O has 1 Mn at 2.03 Å and 3 V at 2.05 Å. The shortest V–V distance is 3.03 Å, Mn–V 3.55 Å and Mn–Mn 3.71 Å.", "Formation energy: −2.185 eV per atom, from α-Mn (space group I-43m, taken as ferrimagnetic, unlike the real metal), bcc V (space group Im-3m) and O₂ molecules.", "Magnetism: ferrimagnetic, with a net moment of 1.00 μB per formula unit (μ₀M = 0.148 T). Spins are parallel out to 3.03 Å, and opposed in all of the Mn–V pairs at 3.55 Å and in none of the Mn–Mn pairs at 3.71 Å. The moments within atomic spheres, whose radii are about 0.4 of each atom's shortest bond and so grow with it, are Mn 3.75, V −1.41, O 0.03 μB.", "This is the lowest state found from 19 collinear starts. On the structure relaxed from parallel spins, rougher runs with fewer k-points give the states these energies in meV per Mn or V atom, by the share of pairs that are opposed: this order (none of V–V at 3.05 Å, all of Mn–V at 3.57 Å and none of Mn–Mn at 3.73 Å), −96; half of V–V at 3.05 Å, 3/4 of Mn–V at 3.57 Å and none of Mn–Mn at 3.73 Å, −82; 2/3 of V–V at 3.05 Å, half of Mn–V at 3.57 Å and all of Mn–Mn at 3.73 Å, −72; parallel, 0. With each relaxed and with the full k-points, this state lies 100 meV per Mn or V atom below parallel spins. The list leaves out further states, from −71 up.", "Band gap (BLYP): none, so it is a metal. The density of states at the Fermi level, averaged over about 0.1 eV, is 0.60 per eV per atom. Its spin polarisation is 100%, in favour of the minority spin. It is a half-metal: the majority spin has a gap of 0.83 eV, with the Fermi level 0.69 eV above the gap's lower edge."]}, "run_times": {"this_calculation": ["BLYP single point, 28 runs (spin-polarised): from 4 s (14 atoms, 4×4×4 k-mesh) to 32 s (28 atoms, 64 k-points, light settings) on 4 vCPUs, summing to 5.3 min.", "BLYP single point, 2 runs (spin-polarised): 8 s (28 atoms, 64 k-points, light settings) and 19 s (14 atoms, 8×8×8 k-mesh) on 16 vCPUs.", "BLYP relaxation, 2 runs (14 atoms, 6×6×6 k-mesh, spin-polarised, 5 steps): 9 to 16 s each on 4 vCPUs.", "BLYP relaxation (14 atoms, 6×6×6 k-mesh, spin-polarised, 9 steps): 19 s on 16 vCPUs (AMD EPYC).", "BLYP single point with band energies (14 atoms, 8×8×8 k-mesh, bands at 68 k-points, spin-polarised): 9 s on 16 vCPUs (AMD EPYC).", "BLYP single point with band energies (14 atoms, 8×8×8 k-mesh, bands at 2 k-points, spin-polarised): 11 s on 4 vCPUs (Intel Xeon).", "Together these used 38 vCPU-minutes."]}}